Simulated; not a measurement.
{"formula": "Ba2PbAs2O6", "space_group": "R-3m", "property": "relaxed structure and formation energy", "method": {"name": "r²SCAN", "program": "dft", "known_error": "On oxides and halides in our tests, it missed measured formation enthalpies by 0.07 eV per atom and volumes by 1% on average. Its competing phases and elements may have used any of our builds. Put on one zero, their energies agreed within 0.13 meV per atom in nine of ten, but about one magnetic run in fifty ended in another state."}, "notes": ["A learned potential took the relaxation's first steps, and DFT finished it. No distortion of lower symmetry was looked for, except any that an order of spins or orbitals brings, so the crystal may be unstable against one.", "The values with spin–orbit coupling rest on a further run, with no atom moved. All the others leave it out. In our tests on four compounds of Pb, formation energies lay 0.12 eV per atom below measured enthalpies on average without the coupling, and 0.03 below with it.", "The hull is built from a list of measured and predicted phases of these elements, in the same method. Most of those were relaxed by a learned potential and then loosely by DFT, which in a few left the potential's cell as it was.", "Without spin–orbit coupling, which lowers free atoms of Tl, Pb, Bi and Po, the cohesive energy is too high.", "The formation energy is relative to bcc Ba, fcc Pb, black As (not its usual form) and O₂ molecules.", "Our list of phases has no other structure of this formula, so none was compared.", "The gap in r²SCAN is typically 20 to 30% too narrow, by our tests.", "With spin–orbit coupling a gap in r²SCAN is usually too narrow, so it needn't be nearer the real one than the gap without."], "values": {"formation_energy_eV_per_atom": -2.069, "energy_above_hull_meV_per_atom": 80, "cohesive_energy_eV_per_atom": 4.77, "band_gap_eV": 2.99, "gap_is_direct": false, "least_direct_gap_eV": 3.29, "density_g_per_cm3": 6.34, "volume_Å3_per_atom": 17.33, "magnetic_order": "none", "formation_energy_with_spin_orbit_eV_per_atom": -2.039, "band_gap_with_spin_orbit_eV": 2.75, "least_direct_gap_with_spin_orbit_eV": 3.12, "dimensions_of_bonding": 3, "is_polar": false, "nearest_neighbours_Å": {"As–O": 1.76, "Pb–O": 2.57, "Ba–O": 2.77}, "neighbours": {"Ba": "9 O (3 at 2.77 and 6 at 2.97 Å), 4 As (3 at 3.64 and 1 at 3.68 Å) and 3 Ba at 3.64 Å", "Pb": "6 O at 2.57 Å", "As": "3 O at 1.76 Å and 4 Ba (3 at 3.64 and 1 at 3.68 Å)", "O": "1 As at 1.76 Å, 1 Pb at 2.57 Å and 3 Ba (1 at 2.77 and 2 at 2.97 Å)"}, "lowest_mixture_of_other_formulas": [{"formula": "Ba3(AsO4)2", "space_group": "R-3m", "share_of_atoms": 0.788, "formation_energy_eV_per_atom": -2.524, "structure_is_from": "the Materials Project"}, {"formula": "Pb3As2", "space_group": "R-3m", "share_of_atoms": 0.101, "formation_energy_eV_per_atom": -0.115, "structure_is_from": "Alexandria"}, {"formula": "Pb2As2O5", "space_group": "P2_1/c", "share_of_atoms": 0.091, "formation_energy_eV_per_atom": -1.354, "structure_is_from": "the Materials Project"}, {"formula": "PbO", "space_group": "P4/nmm", "share_of_atoms": 0.02, "formation_energy_eV_per_atom": -1.248, "structure_is_from": "the Materials Project"}], "energy_above_that_mixture_meV_per_atom": 80}, "structure": {"cell": {"a": 5.777, "c": 19.78}, "sites": [["Ba", "6c", 0, 0, 0.2035], ["Pb", "3a", 0, 0, 0], ["As", "6c", 0, 0, 0.3896], ["O", "18h", 0.1581, 0.8419, 0.5717]], "relaxed_in": "r²SCAN", "before_relaxation": {"source": "a calculated one from the Alexandria database", "space_group": "R-3m", "cell": {"a": 5.875, "c": 19.965}, "sites": [["Ba", "6c", 0, 0, 0.204], ["Pb", "3a", 0, 0, 0], ["As", "6c", 0, 0, 0.3892], ["O", "18h", 0.1588, 0.8412, 0.572]]}}, "notes_on_the_results": {"notes": ["Through its 9 O, Ba shares faces with 3 Ba and 1 Pb, edges with 3 Pb and 3 As, and corners with 6 Ba and 3 As. Through its 6 O, Pb shares faces with 2 Ba, edges with 6 Ba, and corners with 6 As. Through its 3 O, As shares edges with 3 Ba, and corners with 3 Ba and 3 Pb.", "No moments survive from a start with parallel spins.", "The band gap is indirect, from a point near k = (0.06, 0.24, 1.5) to a point near k = (0.25, 0, 0.01). The least direct gap lies at the zone-boundary point k = (0.5, 0, 0.5). Here k is in the reciprocal axes of the conventional cell."]}, "run_times": {"relaxation_and_ground_state": ["The learned potential PET-MAD, first guess at the structure, which DFT may not use (11 atoms): 12 s on 4 vCPUs (AMD EPYC).", "r²SCAN single point, 3 runs (11 atoms): from 7 s (36 k-points) to 18 s (245 k-points) on 4 vCPUs (Intel Xeon), summing to 35 s.", "r²SCAN relaxation (11 atoms, 4×4×4 k-mesh, 5 steps): 14 s on 4 vCPUs (Intel Xeon).", "r²SCAN single point with band energies, 3 runs (11 atoms, 4×4×4 k-mesh): from 14 s (bands at 42 k-points) to 29 s (bands at 50 k-points) on 4 vCPUs (Intel Xeon), summing to 61 s.", "r²SCAN+SOC single point with band energies (11 atoms, 36 k-points, bands at 11 k-points): 23 s on 4 vCPUs (Intel Xeon).", "r²SCAN+SOC single point with band energies (11 atoms, 36 k-points, with a search for the band edges over many further k-points): 13 s on 16 vCPUs (Intel Xeon).", "Together these used 13 vCPU-minutes."]}}